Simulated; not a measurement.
{"series": "A free film of Hf0.5Zr0.5O2, 6 layers of cations thick, with 4 in each, at its crystal's own lattice, doped with 1 × (1 Ti for Hf) in the cell", "what_changes": "the phase and its face", "about": "These values are gathered from the members' own records, and the series may have further members that aren't given here. A pair of members is compared in the methods that have both. The methods disagree on it if two put it in opposite orders, each by more than any stated margin, and it's otherwise too close to tell if one is within that margin. Signs are counted likewise. A percentage is null where the mean size is within the margin. Agreement between methods doesn't show that they're right.", "quantities": [{"quantity": "the segregation energy from the middle to the top layer, in eV for each atom of the first-named dopant", "methods_and_checks": ["Single points, in VASP unless another code is named, on r²SCAN+rVV10 structures that the learned potential PET-MAD searched, at 0 K with static nuclei. One-shot HSE06 is HSE06's energy and levels on r²SCAN+rVV10's orbitals, without self-consistency. Each member is in the lowest form that was found to keep its phase and its dopants' depth, and their sites in those needn't be alike. r²SCAN+rVV10's segregation energies, against 4 estimated from annealed surfaces (Y in ZrO2 and Al2O3, Ca in MgO and Mg in Al2O3): 143% off on average (our mark is 50%), and 3 are too large in size; 4 of 4 have the right sign. This missed our marks. Their trends across dopants, and the solution energies, are unchecked. A search with twice the effort, from another seed, found a lower form, by over 0.05 eV a cell, in 3 of 35 of the dopants' depths that keep their phase. The largest gain was 1.05 eV a cell, or 70% of their mean solution energy."], "members": [{"member": "antipolar orthorhombic (Pbca), (001)", "note": "Its record lists doubts. Both faces are grooved, as each outer plane has only half of its cations, in ridges. The layers here are equal groups of cations in order of height, so the top one is the ridge and half of the plane under it, and the second has the rest of that plane and half of the next. The middle has that one's other half, so a dopant there can lie as near a face as one in the second layer. Depths count from halfway up the ridge.", "r²SCAN+rVV10": -1.116, "r²SCAN": -1.034, "PBEsol": -0.942, "LDA": -1.073, "one-shot HSE06": -1.036}, {"member": "monoclinic (P2₁/c), (-111)", "r²SCAN+rVV10": -0.269, "r²SCAN": -0.262, "PBEsol": -0.245, "LDA": -0.234, "one-shot HSE06": -0.29}, {"member": "monoclinic (P2₁/c), (001)", "note": "Its record lists doubts.", "r²SCAN+rVV10": -0.943, "r²SCAN": -0.919, "PBEsol": -1.04, "LDA": -1.118, "one-shot HSE06": -1.041}, {"member": "monoclinic (P2₁/c), (111)", "r²SCAN+rVV10": -0.352, "r²SCAN": -0.36, "PBEsol": -0.388, "LDA": -0.376, "one-shot HSE06": -0.44}, {"member": "polar orthorhombic (Pca2₁), (001), with 2 × (OH⁻ added on the polarisation's positive face and H⁺ added on its negative one)", "note": "Its top is the polarisation's negative face.", "r²SCAN+rVV10": -0.623, "r²SCAN": -0.611, "PBEsol": -0.625, "LDA": -0.645, "one-shot HSE06": -0.701}, {"member": "polar orthorhombic (Pca2₁), (010)", "note": "Its record lists doubts.", "r²SCAN+rVV10": -0.657, "r²SCAN": -0.637, "PBEsol": -0.666, "LDA": -0.767, "one-shot HSE06": -0.723}, {"member": "polar orthorhombic (Pca2₁), (100)", "note": "Its record lists doubts. With the dopants in the middle, the bonds of a face's layer change by 0.36 Å, though the film passes our mark, so the values that count from it include that rearrangement.", "r²SCAN+rVV10": -0.663, "r²SCAN": -0.622, "PBEsol": -0.811, "LDA": -0.875, "one-shot HSE06": -0.7}, {"member": "polar orthorhombic (Pca2₁), (111), with 1 × (OH⁻ added on the polarisation's positive face and H⁺ added on its negative one)", "note": "Its top is the polarisation's negative face.", "r²SCAN+rVV10": -0.303, "r²SCAN": -0.294, "PBEsol": -0.269, "LDA": -0.257, "one-shot HSE06": -0.282}, {"member": "tetragonal (P4₂/nmc), (101)", "note": "Its record lists doubts.", "r²SCAN+rVV10": 0.014, "r²SCAN": -0.065, "PBEsol": 0.023, "LDA": 0.186, "one-shot HSE06": -0.153}], "agreement": {"margin": 0.03, "all methods": {"on_each_member's_sign": {"agree": 8, "disagree": 1}, "on_each_pair's_order": {"agree": 31, "disagree": 1, "too_close_to_tell": 4}}, "r²SCAN against r²SCAN+rVV10": {"on_each_member's_sign": {"agree": 8, "disagree": 0, "too_close_to_tell": 1}, "on_each_pair's_order": {"agree": 33, "disagree": 0, "too_close_to_tell": 3}, "mean_difference": 0.012, "mean_absolute_difference_as_percent_of_the_mean_size": 5.7, "mean_absolute_difference_in_changes_between_members_as_percent_of_their_mean_size": 11.0}, "PBEsol against r²SCAN+rVV10": {"on_each_member's_sign": {"agree": 8, "disagree": 0, "too_close_to_tell": 1}, "on_each_pair's_order": {"agree": 33, "disagree": 1, "too_close_to_tell": 2}, "mean_difference": -0.00567, "mean_absolute_difference_as_percent_of_the_mean_size": 10.8, "mean_absolute_difference_in_changes_between_members_as_percent_of_their_mean_size": 24.0}, "LDA against r²SCAN+rVV10": {"on_each_member's_sign": {"agree": 8, "disagree": 0, "too_close_to_tell": 1}, "on_each_pair's_order": {"agree": 33, "disagree": 1, "too_close_to_tell": 2}, "mean_difference": -0.0274, "mean_absolute_difference_as_percent_of_the_mean_size": 17.0, "mean_absolute_difference_in_changes_between_members_as_percent_of_their_mean_size": 33.9}, "one-shot HSE06 against r²SCAN+rVV10": {"on_each_member's_sign": {"agree": 8, "disagree": 0, "too_close_to_tell": 1}, "on_each_pair's_order": {"agree": 31, "disagree": 0, "too_close_to_tell": 5}, "mean_difference": -0.0504, "mean_absolute_difference_as_percent_of_the_mean_size": 13.3, "mean_absolute_difference_in_changes_between_members_as_percent_of_their_mean_size": 20.1}}}, {"quantity": "the segregation energy from the middle to the second layer, in eV for each atom of the first-named dopant", "methods_and_checks": ["Single points, in VASP unless another code is named, on r²SCAN+rVV10 structures that the learned potential PET-MAD searched, at 0 K with static nuclei. One-shot HSE06 is HSE06's energy and levels on r²SCAN+rVV10's orbitals, without self-consistency. Each member is in the lowest form that was found to keep its phase and its dopants' depth, and their sites in those needn't be alike. r²SCAN+rVV10's segregation energies, against 4 estimated from annealed surfaces (Y in ZrO2 and Al2O3, Ca in MgO and Mg in Al2O3): 143% off on average (our mark is 50%), and 3 are too large in size; 4 of 4 have the right sign. This missed our marks. Their trends across dopants, and the solution energies, are unchecked. A search with twice the effort, from another seed, found a lower form, by over 0.05 eV a cell, in 3 of 35 of the dopants' depths that keep their phase. The largest gain was 1.05 eV a cell, or 70% of their mean solution energy."], "members": [{"member": "antipolar orthorhombic (Pbca), (001)", "note": "Its record lists doubts. Both faces are grooved, as each outer plane has only half of its cations, in ridges. The layers here are equal groups of cations in order of height, so the top one is the ridge and half of the plane under it, and the second has the rest of that plane and half of the next. The middle has that one's other half, so a dopant there can lie as near a face as one in the second layer. Depths count from halfway up the ridge.", "r²SCAN+rVV10": -0.324, "r²SCAN": -0.28, "PBEsol": -0.223, "LDA": -0.285, "one-shot HSE06": -0.393}, {"member": "monoclinic (P2₁/c), (-111)", "r²SCAN+rVV10": 0.023, "r²SCAN": 0.021, "PBEsol": 0.022, "LDA": 0.026, "one-shot HSE06": 0.015}, {"member": "monoclinic (P2₁/c), (001)", "note": "Its record lists doubts.", "r²SCAN+rVV10": -0.237, "r²SCAN": -0.247, "PBEsol": -0.328, "LDA": -0.336, "one-shot HSE06": -0.388}, {"member": "monoclinic (P2₁/c), (111)", "r²SCAN+rVV10": -0.158, "r²SCAN": -0.165, "PBEsol": -0.142, "LDA": -0.148, "one-shot HSE06": -0.188}, {"member": "polar orthorhombic (Pca2₁), (010)", "note": "Its record lists doubts.", "r²SCAN+rVV10": -0.364, "r²SCAN": -0.352, "PBEsol": -0.367, "LDA": -0.456, "one-shot HSE06": -0.454}, {"member": "polar orthorhombic (Pca2₁), (100)", "note": "Its record lists doubts. With the dopants in the middle, the bonds of a face's layer change by 0.36 Å, though the film passes our mark, so the values that count from it include that rearrangement.", "r²SCAN+rVV10": -0.024, "r²SCAN": -0.011, "PBEsol": -0.007, "LDA": 0.036, "one-shot HSE06": 0.009}, {"member": "tetragonal (P4₂/nmc), (101)", "note": "Its record lists doubts.", "r²SCAN+rVV10": -0.062, "r²SCAN": -0.077, "PBEsol": -0.088, "LDA": -0.1, "one-shot HSE06": -0.133}], "agreement": {"margin": 0.03, "all methods": {"on_each_member's_sign": {"agree": 5, "disagree": 0, "too_close_to_tell": 2}, "on_each_pair's_order": {"agree": 19, "disagree": 1, "too_close_to_tell": 1}}, "r²SCAN against r²SCAN+rVV10": {"on_each_member's_sign": {"agree": 5, "disagree": 0, "too_close_to_tell": 2}, "on_each_pair's_order": {"agree": 21, "disagree": 0}, "mean_difference": 0.005, "mean_absolute_difference_as_percent_of_the_mean_size": 8.6, "mean_absolute_difference_in_changes_between_members_as_percent_of_their_mean_size": 12.5}, "PBEsol against r²SCAN+rVV10": {"on_each_member's_sign": {"agree": 5, "disagree": 0, "too_close_to_tell": 2}, "on_each_pair's_order": {"agree": 19, "disagree": 1, "too_close_to_tell": 1}, "mean_difference": 0.00186, "mean_absolute_difference_as_percent_of_the_mean_size": 21.4, "mean_absolute_difference_in_changes_between_members_as_percent_of_their_mean_size": 35.2}, "LDA against r²SCAN+rVV10": {"on_each_member's_sign": {"agree": 5, "disagree": 0, "too_close_to_tell": 2}, "on_each_pair's_order": {"agree": 19, "disagree": 1, "too_close_to_tell": 1}, "mean_difference": -0.0167, "mean_absolute_difference_as_percent_of_the_mean_size": 28.6, "mean_absolute_difference_in_changes_between_members_as_percent_of_their_mean_size": 40.7}, "one-shot HSE06 against r²SCAN+rVV10": {"on_each_member's_sign": {"agree": 5, "disagree": 0, "too_close_to_tell": 2}, "on_each_pair's_order": {"agree": 19, "disagree": 0, "too_close_to_tell": 2}, "mean_difference": -0.0551, "mean_absolute_difference_as_percent_of_the_mean_size": 37.9, "mean_absolute_difference_in_changes_between_members_as_percent_of_their_mean_size": 39.1}}}, {"quantity": "the segregation energy from the second to the top layer, in eV for each atom of the first-named dopant", "methods_and_checks": ["Single points, in VASP unless another code is named, on r²SCAN+rVV10 structures that the learned potential PET-MAD searched, at 0 K with static nuclei. One-shot HSE06 is HSE06's energy and levels on r²SCAN+rVV10's orbitals, without self-consistency. Each member is in the lowest form that was found to keep its phase and its dopants' depth, and their sites in those needn't be alike. r²SCAN+rVV10's segregation energies, against 4 estimated from annealed surfaces (Y in ZrO2 and Al2O3, Ca in MgO and Mg in Al2O3): 143% off on average (our mark is 50%), and 3 are too large in size; 4 of 4 have the right sign. This missed our marks. Their trends across dopants, and the solution energies, are unchecked. A search with twice the effort, from another seed, found a lower form, by over 0.05 eV a cell, in 3 of 35 of the dopants' depths that keep their phase. The largest gain was 1.05 eV a cell, or 70% of their mean solution energy."], "members": [{"member": "antipolar orthorhombic (Pbca), (001)", "note": "Its record lists doubts. Both faces are grooved, as each outer plane has only half of its cations, in ridges. The layers here are equal groups of cations in order of height, so the top one is the ridge and half of the plane under it, and the second has the rest of that plane and half of the next. The middle has that one's other half, so a dopant there can lie as near a face as one in the second layer. Depths count from halfway up the ridge.", "r²SCAN+rVV10": -0.792, "r²SCAN": -0.753, "PBEsol": -0.719, "LDA": -0.788, "one-shot HSE06": -0.643}, {"member": "monoclinic (P2₁/c), (-111)", "r²SCAN+rVV10": -0.291, "r²SCAN": -0.283, "PBEsol": -0.267, "LDA": -0.261, "one-shot HSE06": -0.305}, {"member": "monoclinic (P2₁/c), (001)", "note": "Its record lists doubts.", "r²SCAN+rVV10": -0.705, "r²SCAN": -0.672, "PBEsol": -0.712, "LDA": -0.782, "one-shot HSE06": -0.653}, {"member": "monoclinic (P2₁/c), (111)", "r²SCAN+rVV10": -0.194, "r²SCAN": -0.195, "PBEsol": -0.247, "LDA": -0.228, "one-shot HSE06": -0.252}, {"member": "polar orthorhombic (Pca2₁), (010)", "note": "Its record lists doubts.", "r²SCAN+rVV10": -0.293, "r²SCAN": -0.285, "PBEsol": -0.299, "LDA": -0.311, "one-shot HSE06": -0.268}, {"member": "polar orthorhombic (Pca2₁), (100)", "note": "Its record lists doubts. With the dopants in the middle, the bonds of a face's layer change by 0.36 Å, though the film passes our mark, so the values that count from it include that rearrangement.", "r²SCAN+rVV10": -0.638, "r²SCAN": -0.611, "PBEsol": -0.804, "LDA": -0.911, "one-shot HSE06": -0.708}, {"member": "tetragonal (P4₂/nmc), (101)", "note": "Its record lists doubts.", "r²SCAN+rVV10": 0.075, "r²SCAN": 0.012, "PBEsol": 0.111, "LDA": 0.286, "one-shot HSE06": -0.02}], "agreement": {"margin": 0.03, "all methods": {"on_each_member's_sign": {"agree": 6, "disagree": 0, "too_close_to_tell": 1}, "on_each_pair's_order": {"agree": 15, "disagree": 3, "too_close_to_tell": 3}}, "r²SCAN against r²SCAN+rVV10": {"on_each_member's_sign": {"agree": 6, "disagree": 0, "too_close_to_tell": 1}, "on_each_pair's_order": {"agree": 20, "disagree": 0, "too_close_to_tell": 1}, "mean_difference": 0.00729, "mean_absolute_difference_as_percent_of_the_mean_size": 6.0, "mean_absolute_difference_in_changes_between_members_as_percent_of_their_mean_size": 9.9}, "PBEsol against r²SCAN+rVV10": {"on_each_member's_sign": {"agree": 7, "disagree": 0}, "on_each_pair's_order": {"agree": 16, "disagree": 2, "too_close_to_tell": 3}, "mean_difference": -0.0141, "mean_absolute_difference_as_percent_of_the_mean_size": 12.2, "mean_absolute_difference_in_changes_between_members_as_percent_of_their_mean_size": 23.3}, "LDA against r²SCAN+rVV10": {"on_each_member's_sign": {"agree": 7, "disagree": 0}, "on_each_pair's_order": {"agree": 17, "disagree": 2, "too_close_to_tell": 2}, "mean_difference": -0.0224, "mean_absolute_difference_as_percent_of_the_mean_size": 21.7, "mean_absolute_difference_in_changes_between_members_as_percent_of_their_mean_size": 42.9}, "one-shot HSE06 against r²SCAN+rVV10": {"on_each_member's_sign": {"agree": 6, "disagree": 0, "too_close_to_tell": 1}, "on_each_pair's_order": {"agree": 16, "disagree": 2, "too_close_to_tell": 3}, "mean_difference": -0.00157, "mean_absolute_difference_as_percent_of_the_mean_size": 15.5, "mean_absolute_difference_in_changes_between_members_as_percent_of_their_mean_size": 26.7}}}, {"quantity": "the solution energy in the middle, against the dopants' and the host's own compounds, in eV for each atom of the first-named dopant", "methods_and_checks": ["Single points, in VASP unless another code is named, on r²SCAN+rVV10 structures that the learned potential PET-MAD searched, at 0 K with static nuclei. One-shot HSE06 is HSE06's energy and levels on r²SCAN+rVV10's orbitals, without self-consistency. Each member is in the lowest form that was found to keep its phase and its dopants' depth, and their sites in those needn't be alike. r²SCAN+rVV10's segregation energies, against 4 estimated from annealed surfaces (Y in ZrO2 and Al2O3, Ca in MgO and Mg in Al2O3): 143% off on average (our mark is 50%), and 3 are too large in size; 4 of 4 have the right sign. This missed our marks. Their trends across dopants, and the solution energies, are unchecked. A search with twice the effort, from another seed, found a lower form, by over 0.05 eV a cell, in 3 of 35 of the dopants' depths that keep their phase. The largest gain was 1.05 eV a cell, or 70% of their mean solution energy."], "members": [{"member": "antipolar orthorhombic (Pbca), (001)", "note": "Its record lists doubts. Both faces are grooved, as each outer plane has only half of its cations, in ridges. The layers here are equal groups of cations in order of height, so the top one is the ridge and half of the plane under it, and the second has the rest of that plane and half of the next. The middle has that one's other half, so a dopant there can lie as near a face as one in the second layer. Depths count from halfway up the ridge.", "r²SCAN+rVV10": 0.378, "r²SCAN": 0.374, "PBEsol": 0.328, "LDA": 0.392, "one-shot HSE06": 0.443}, {"member": "monoclinic (P2₁/c), (-111)", "r²SCAN+rVV10": 0.341, "r²SCAN": 0.339, "PBEsol": 0.301, "LDA": 0.347, "one-shot HSE06": 0.405}, {"member": "monoclinic (P2₁/c), (001)", "note": "Its record lists doubts.", "r²SCAN+rVV10": 0.241, "r²SCAN": 0.233, "PBEsol": 0.232, "LDA": 0.302, "one-shot HSE06": 0.286}, {"member": "monoclinic (P2₁/c), (111)", "r²SCAN+rVV10": 0.314, "r²SCAN": 0.327, "PBEsol": 0.263, "LDA": 0.266, "one-shot HSE06": 0.387}, {"member": "polar orthorhombic (Pca2₁), (001), with 2 × (OH⁻ added on the polarisation's positive face and H⁺ added on its negative one)", "note": "Its top is the polarisation's negative face.", "r²SCAN+rVV10": 0.229, "r²SCAN": 0.219, "PBEsol": 0.195, "LDA": 0.245, "one-shot HSE06": 0.284}, {"member": "polar orthorhombic (Pca2₁), (010)", "note": "Its record lists doubts.", "r²SCAN+rVV10": 0.029, "r²SCAN": 0.017, "PBEsol": 0.061, "LDA": 0.188, "one-shot HSE06": 0.132}, {"member": "polar orthorhombic (Pca2₁), (100)", "note": "Its record lists doubts. With the dopants in the middle, the bonds of a face's layer change by 0.36 Å, though the film passes our mark, so the values that count from it include that rearrangement.", "r²SCAN+rVV10": 0.021, "r²SCAN": -0.025, "PBEsol": 0.006, "LDA": 0.062, "one-shot HSE06": -0.018}, {"member": "polar orthorhombic (Pca2₁), (111), with 1 × (OH⁻ added on the polarisation's positive face and H⁺ added on its negative one)", "note": "Its top is the polarisation's negative face.", "r²SCAN+rVV10": 0.393, "r²SCAN": 0.394, "PBEsol": 0.347, "LDA": 0.371, "one-shot HSE06": 0.457}, {"member": "tetragonal (P4₂/nmc), (101)", "note": "Its record lists doubts.", "r²SCAN+rVV10": 0.17, "r²SCAN": 0.158, "PBEsol": 0.134, "LDA": 0.17, "one-shot HSE06": 0.207}], "agreement": {"margin": 0.03, "all methods": {"on_each_member's_sign": {"agree": 7, "disagree": 0, "too_close_to_tell": 2}, "on_each_pair's_order": {"agree": 27, "disagree": 1, "too_close_to_tell": 8}}, "r²SCAN against r²SCAN+rVV10": {"on_each_member's_sign": {"agree": 7, "disagree": 0, "too_close_to_tell": 2}, "on_each_pair's_order": {"agree": 32, "disagree": 0, "too_close_to_tell": 4}, "mean_difference": -0.00889, "mean_absolute_difference_as_percent_of_the_mean_size": 5.1, "mean_absolute_difference_in_changes_between_members_as_percent_of_their_mean_size": 10.2}, "PBEsol against r²SCAN+rVV10": {"on_each_member's_sign": {"agree": 7, "disagree": 0, "too_close_to_tell": 2}, "on_each_pair's_order": {"agree": 31, "disagree": 0, "too_close_to_tell": 5}, "mean_difference": -0.0277, "mean_absolute_difference_as_percent_of_the_mean_size": 14.8, "mean_absolute_difference_in_changes_between_members_as_percent_of_their_mean_size": 17.7}, "LDA against r²SCAN+rVV10": {"on_each_member's_sign": {"agree": 7, "disagree": 0, "too_close_to_tell": 2}, "on_each_pair's_order": {"agree": 28, "disagree": 1, "too_close_to_tell": 7}, "mean_difference": 0.0252, "mean_absolute_difference_as_percent_of_the_mean_size": 17.3, "mean_absolute_difference_in_changes_between_members_as_percent_of_their_mean_size": 39.5}, "one-shot HSE06 against r²SCAN+rVV10": {"on_each_member's_sign": {"agree": 7, "disagree": 0, "too_close_to_tell": 2}, "on_each_pair's_order": {"agree": 32, "disagree": 0, "too_close_to_tell": 4}, "mean_difference": 0.0519, "mean_absolute_difference_as_percent_of_the_mean_size": 25.8, "mean_absolute_difference_in_changes_between_members_as_percent_of_their_mean_size": 24.5}}}, {"quantity": "the solution energy in the top layer, against the dopants' and the host's own compounds, in eV for each atom of the first-named dopant", "methods_and_checks": ["Single points, in VASP unless another code is named, on r²SCAN+rVV10 structures that the learned potential PET-MAD searched, at 0 K with static nuclei. One-shot HSE06 is HSE06's energy and levels on r²SCAN+rVV10's orbitals, without self-consistency. Each member is in the lowest form that was found to keep its phase and its dopants' depth, and their sites in those needn't be alike. r²SCAN+rVV10's segregation energies, against 4 estimated from annealed surfaces (Y in ZrO2 and Al2O3, Ca in MgO and Mg in Al2O3): 143% off on average (our mark is 50%), and 3 are too large in size; 4 of 4 have the right sign. This missed our marks. Their trends across dopants, and the solution energies, are unchecked. A search with twice the effort, from another seed, found a lower form, by over 0.05 eV a cell, in 3 of 35 of the dopants' depths that keep their phase. The largest gain was 1.05 eV a cell, or 70% of their mean solution energy."], "members": [{"member": "antipolar orthorhombic (Pbca), (001)", "note": "Its record lists doubts. Both faces are grooved, as each outer plane has only half of its cations, in ridges. The layers here are equal groups of cations in order of height, so the top one is the ridge and half of the plane under it, and the second has the rest of that plane and half of the next. The middle has that one's other half, so a dopant there can lie as near a face as one in the second layer. Depths count from halfway up the ridge.", "r²SCAN+rVV10": -0.739, "r²SCAN": -0.66, "PBEsol": -0.614, "LDA": -0.681, "one-shot HSE06": -0.593}, {"member": "monoclinic (P2₁/c), (-111)", "r²SCAN+rVV10": 0.072, "r²SCAN": 0.076, "PBEsol": 0.056, "LDA": 0.112, "one-shot HSE06": 0.114}, {"member": "monoclinic (P2₁/c), (001)", "note": "Its record lists doubts.", "r²SCAN+rVV10": -0.702, "r²SCAN": -0.687, "PBEsol": -0.808, "LDA": -0.817, "one-shot HSE06": -0.755}, {"member": "monoclinic (P2₁/c), (111)", "r²SCAN+rVV10": -0.038, "r²SCAN": -0.033, "PBEsol": -0.126, "LDA": -0.11, "one-shot HSE06": -0.053}, {"member": "polar orthorhombic (Pca2₁), (001), with 2 × (OH⁻ added on the polarisation's positive face and H⁺ added on its negative one)", "note": "Its top is the polarisation's negative face.", "r²SCAN+rVV10": -0.394, "r²SCAN": -0.392, "LDA": -0.4, "one-shot HSE06": -0.416}, {"member": "polar orthorhombic (Pca2₁), (010)", "note": "Its record lists doubts.", "r²SCAN+rVV10": -0.628, "r²SCAN": -0.62, "PBEsol": -0.605, "LDA": -0.579, "one-shot HSE06": -0.591}, {"member": "polar orthorhombic (Pca2₁), (100)", "note": "Its record lists doubts. With the dopants in the middle, the bonds of a face's layer change by 0.36 Å, though the film passes our mark, so the values that count from it include that rearrangement.", "r²SCAN+rVV10": -0.641, "r²SCAN": -0.647, "PBEsol": -0.805, "LDA": -0.813, "one-shot HSE06": -0.717}, {"member": "polar orthorhombic (Pca2₁), (111), with 1 × (OH⁻ added on the polarisation's positive face and H⁺ added on its negative one)", "note": "Its top is the polarisation's negative face.", "r²SCAN+rVV10": 0.09, "r²SCAN": 0.1, "PBEsol": 0.078, "LDA": 0.113, "one-shot HSE06": 0.174}, {"member": "tetragonal (P4₂/nmc), (101)", "note": "Its record lists doubts.", "r²SCAN+rVV10": 0.184, "r²SCAN": 0.093, "PBEsol": 0.157, "LDA": 0.357, "one-shot HSE06": 0.055}]}, {"quantity": "the change in the top's vacuum level over the bottom's, with the dopants in the top layer, in eV", "methods_and_checks": [{"for": ["antipolar orthorhombic (Pbca), (001)", "monoclinic (P2₁/c), (-111)", "monoclinic (P2₁/c), (001)", "monoclinic (P2₁/c), (111)", "polar orthorhombic (Pca2₁), (010)", "polar orthorhombic (Pca2₁), (100)", "tetragonal (P4₂/nmc), (101)"], "about": "Single points, in VASP unless another code is named, on r²SCAN+rVV10 structures that the learned potential PET-MAD searched, at 0 K with static nuclei. One-shot HSE06 is HSE06's energy and levels on r²SCAN+rVV10's orbitals, without self-consistency. Each member is in the lowest form that was found to keep its phase and its dopants' depth, and their sites in those needn't be alike. It hasn't been checked against measurements. A search with twice the effort, from another seed, found a lower form, by over 0.05 eV a cell, in 3 of 35 of the dopants' depths that keep their phase. The largest gain was 1.05 eV a cell, or 70% of their mean solution energy. A doped film often has several nearly tied forms, and which is lowest can change the vacuum's step by 1 eV, or as much as its whole size."}, {"for": ["polar orthorhombic (Pca2₁), (001), with 2 × (OH⁻ added on the polarisation's positive face and H⁺ added on its negative one)", "polar orthorhombic (Pca2₁), (111), with 1 × (OH⁻ added on the polarisation's positive face and H⁺ added on its negative one)"], "about": "Single points, in VASP unless another code is named, on r²SCAN+rVV10 structures that the learned potential PET-MAD searched, at 0 K with static nuclei. One-shot HSE06 is HSE06's energy and levels on r²SCAN+rVV10's orbitals, without self-consistency. Each member is in the lowest form that was found to keep its phase and its dopants' depth, and their sites in those needn't be alike. It hasn't been checked against measurements. A search with twice the effort, from another seed, found a lower form, by over 0.05 eV a cell, in 3 of 35 of the dopants' depths that keep their phase. The largest gain was 1.05 eV a cell, or 70% of their mean solution energy. With hydrogen on the faces, the levels depend on which of several nearly tied arrangements is lowest. In 33 of our first 94 watered films with several forms, those within 0.1 eV of each other differed by over 0.5 eV in the vacuum's step, and by up to 1.9 eV, or 30% of an ionisation energy. A doped film often has several nearly tied forms, and which is lowest can change the vacuum's step by 1 eV, or as much as its whole size."}], "members": [{"member": "antipolar orthorhombic (Pbca), (001)", "note": "Its record lists doubts. Both faces are grooved, as each outer plane has only half of its cations, in ridges. The layers here are equal groups of cations in order of height, so the top one is the ridge and half of the plane under it, and the second has the rest of that plane and half of the next. The middle has that one's other half, so a dopant there can lie as near a face as one in the second layer. Depths count from halfway up the ridge.", "r²SCAN+rVV10": -1.36, "r²SCAN": -1.36, "PBEsol": -1.25, "LDA": -1.25}, {"member": "monoclinic (P2₁/c), (-111)", "r²SCAN+rVV10": 0.18, "r²SCAN": 0.18, "PBEsol": 0.17, "LDA": 0.17}, {"member": "monoclinic (P2₁/c), (001)", "note": "Its record lists doubts. "}, {"member": "monoclinic (P2₁/c), (111)", "r²SCAN+rVV10": 0.25, "r²SCAN": 0.25, "PBEsol": 0.23, "LDA": 0.23}, {"member": "polar orthorhombic (Pca2₁), (001), with 2 × (OH⁻ added on the polarisation's positive face and H⁺ added on its negative one)", "note": "Its top is the polarisation's negative face.", "r²SCAN+rVV10": 1.32, "r²SCAN": 1.33, "PBEsol": 1.26, "LDA": 1.27}, {"member": "polar orthorhombic (Pca2₁), (010)", "note": "Its record lists doubts.", "r²SCAN+rVV10": -0.18, "r²SCAN": -0.18, "PBEsol": -0.17, "LDA": -0.17}, {"member": "polar orthorhombic (Pca2₁), (100)", "note": "Its record lists doubts. With the dopants in the middle, the bonds of a face's layer change by 0.36 Å, though the film passes our mark, so the values that count from it include that rearrangement.", "r²SCAN+rVV10": 0.84, "r²SCAN": 0.85, "PBEsol": 0.76, "LDA": 0.76}, {"member": "polar orthorhombic (Pca2₁), (111), with 1 × (OH⁻ added on the polarisation's positive face and H⁺ added on its negative one)", "note": "Its top is the polarisation's negative face.", "r²SCAN+rVV10": 0.12, "r²SCAN": 0.12, "PBEsol": 0.11, "LDA": 0.11}, {"member": "tetragonal (P4₂/nmc), (101)", "note": "Its record lists doubts.", "r²SCAN+rVV10": -0.21, "r²SCAN": -0.2, "PBEsol": -0.2, "LDA": -0.2}]}, {"quantity": "the segregation energy from the middle to the bottom layer, in eV for each atom of the first-named dopant", "methods_and_checks": ["Single points, in VASP unless another code is named, on r²SCAN+rVV10 structures that the learned potential PET-MAD searched, at 0 K with static nuclei. One-shot HSE06 is HSE06's energy and levels on r²SCAN+rVV10's orbitals, without self-consistency. Each member is in the lowest form that was found to keep its phase and its dopants' depth, and their sites in those needn't be alike. r²SCAN+rVV10's segregation energies, against 4 estimated from annealed surfaces (Y in ZrO2 and Al2O3, Ca in MgO and Mg in Al2O3): 143% off on average (our mark is 50%), and 3 are too large in size; 4 of 4 have the right sign. This missed our marks. Their trends across dopants, and the solution energies, are unchecked. A search with twice the effort, from another seed, found a lower form, by over 0.05 eV a cell, in 3 of 35 of the dopants' depths that keep their phase. The largest gain was 1.05 eV a cell, or 70% of their mean solution energy."], "members": [{"member": "polar orthorhombic (Pca2₁), (001), with 2 × (OH⁻ added on the polarisation's positive face and H⁺ added on its negative one)", "note": "Its top is the polarisation's negative face.", "r²SCAN+rVV10": -0.925, "r²SCAN": -0.893, "PBEsol": -0.88, "LDA": -0.949, "one-shot HSE06": -0.929}, {"member": "polar orthorhombic (Pca2₁), (111), with 1 × (OH⁻ added on the polarisation's positive face and H⁺ added on its negative one)", "note": "Its top is the polarisation's negative face.", "r²SCAN+rVV10": -0.389, "r²SCAN": -0.376, "PBEsol": -0.354, "LDA": -0.376, "one-shot HSE06": -0.416}], "agreement": {"margin": 0.03, "all methods": {"on_each_member's_sign": {"agree": 2, "disagree": 0}, "on_each_pair's_order": {"agree": 1, "disagree": 0}}, "r²SCAN against r²SCAN+rVV10": {"on_each_member's_sign": {"agree": 2, "disagree": 0}, "on_each_pair's_order": {"agree": 1, "disagree": 0}, "mean_difference": 0.0225, "mean_absolute_difference_as_percent_of_the_mean_size": 3.4, "mean_absolute_difference_in_changes_between_members_as_percent_of_their_mean_size": 3.5}, "PBEsol against r²SCAN+rVV10": {"on_each_member's_sign": {"agree": 2, "disagree": 0}, "on_each_pair's_order": {"agree": 1, "disagree": 0}, "mean_difference": 0.04, "mean_absolute_difference_as_percent_of_the_mean_size": 6.1, "mean_absolute_difference_in_changes_between_members_as_percent_of_their_mean_size": 1.9}, "LDA against r²SCAN+rVV10": {"on_each_member's_sign": {"agree": 2, "disagree": 0}, "on_each_pair's_order": {"agree": 1, "disagree": 0}, "mean_difference": -0.0055, "mean_absolute_difference_as_percent_of_the_mean_size": 2.8, "mean_absolute_difference_in_changes_between_members_as_percent_of_their_mean_size": 6.9}, "one-shot HSE06 against r²SCAN+rVV10": {"on_each_member's_sign": {"agree": 2, "disagree": 0}, "on_each_pair's_order": {"agree": 1, "disagree": 0}, "mean_difference": -0.0155, "mean_absolute_difference_as_percent_of_the_mean_size": 2.4, "mean_absolute_difference_in_changes_between_members_as_percent_of_their_mean_size": 4.3}}}]}